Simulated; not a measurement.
{"formula": "AgBiOSe", "space_group": "P4/nmm", "property": "phonon spectrum", "method": {"name": "harmonic phonons by finite displacements in r²SCAN", "program": "The DFT code for the forces and phonopy 4.13 for the interpolation, with our own scripts for the force constants and sums", "known_error": "In our tests of r²SCAN on insulators without moments, the highest optical frequency at Γ, without any longitudinal shift, was typically 1.3% from the measured one (91 crystals) and the entropy at 298 K 1.2% (62), with nine in ten within about 6 and 4%, but one soft polar mode was 30% too low."}, "notes": ["The force constants are from frozen waves at 6 distinct wavevectors, on a superlattice that is at least 7 Å across.", "The LO–TO splitting is from Born charges and ε∞ found by perturbation theory with r²SCAN.", "The optical frequencies at Γ are without the shift of the longitudinal modes.", "The sums over the modes are given whether or not the crystal survives to each temperature, and leave out anharmonicity and thermal expansion.", "An instability between the calculated wavevectors could be missed, as could a weak one to a uniform strain.", "The Debye temperature is that of a Debye spectrum with the same mean frequency, and can lie far from the usual one, which rests on the sound waves.", "The dispersion's lines are in the reciprocal axes of the conventional cell, and run from Γ up to the wave that doubles the primitive cell. A point with * is interpolated, which is least sure for the lowest branches, and can make a real mode imaginary. At ζ = 0 the longitudinal modes have their shift for that direction. On a superlattice under 10 Å across, a low mode with * can be off by half or more, as one was in our test of HfVGe. Here the interpolation may well make the lowest modes too soft.", "A negative frequency is an imaginary one.", "Wavevectors q are in the reciprocal axes of the conventional cell.", "The vibrations are calculated without spin–orbit coupling, which can shift them with such heavy atoms.", "The remaining notes are on the crystal's structure and ground state.", "The ground state's two gaps alone don't show whether spin–orbit coupling has inverted the bands.", "r²SCAN puts Cu's and Ag's filled d levels too high, so such a compound's gap is typically 0.6 to 1.1 eV too narrow, and can close.", "With spin–orbit coupling a gap in r²SCAN is usually too narrow, unless the bands are inverted, so it needn't be nearer the real one than the gap without."], "caution": "Some of these results are doubtful; see the notes after them.", "structure": {"origin_choice": 2, "cell": {"a": 3.992, "c": 9.575}, "sites": [["Ag", "2a", 0.75, 0.25, 0], ["Bi", "2c", 0.25, 0.25, 0.3716], ["O", "2b", 0.75, 0.25, 0.5], ["Se", "2c", 0.25, 0.25, 0.7982]], "relaxed_in": "r²SCAN", "starting_structure": "a calculated one, made by putting other elements into a structure from the Materials Project or the Crystallography Open Database and relaxing it with the learned potential PET-OMat"}, "values": {"has_imaginary_modes": null, "highest_frequency_cm-1": 484, "optical_frequencies_at_gamma_cm-1": [21, 21, 38, 38, 52, 52, 64, 76, 93, 93, 133, 141, 141, 143, 168, 234, 234, 354, 395, 395, 411], "highest_longitudinal_frequency_at_gamma_cm-1": 484, "frequencies_at_zone_boundary_cm-1": {"M": [9, 9, 55, 55, 56, 56, 84, 84, 109, 109, 136, 136, 136, 136, 149, 149, 165, 165, 234, 234, 288, 288, 440, 440], "A": [10, 10, 55, 55, 58, 58, 86, 86, 106, 106, 136, 136, 136, 136, 148, 148, 165, 165, 234, 234, 288, 288, 436, 436], "Z": [17, 17, 29, 29, 35, 35, 52, 60, 65, 77, 77, 80, 80, 138, 138, 147, 165, 177, 235, 235, 354, 394, 394, 484], "R": [49, 49, 52, 52, 66, 66, 80, 80, 94, 94, 104, 104, 123, 123, 142, 142, 149, 149, 336, 336, 338, 338, 376, 376], "X": [50, 50, 55, 55, 60, 60, 81, 81, 94, 94, 104, 104, 127, 127, 137, 137, 150, 150, 336, 336, 339, 339, 374, 374]}, "dispersion_cm-1": {"(ζ, 0, 0)": {"ζ = 0": [0, 0, 0, 21, 35, 38, 52, 52, 64, 76, 93, 93, 120, 133, 141, 141, 143, 168, 234, 352, 354, 395, 395, 411], "ζ = 1/8*": [6, 21, 32, 41, 46, 48, 52, 57, 62, 83, 92, 98, 122, 133, 138, 140, 142, 161, 245, 352, 360, 391, 392, 398], "ζ = 1/4*": [22, 34, 51, 53, 57, 58, 62, 67, 75, 91, 102, 107, 126, 131, 131, 134, 147, 153, 272, 345, 369, 371, 382, 383], "ζ = 3/8*": [40, 44, 52, 55, 56, 68, 73, 83, 86, 88, 104, 119, 121, 127, 132, 136, 149, 150, 306, 338, 345, 364, 374, 376], "ζ = 1/2": [50, 50, 55, 55, 60, 60, 81, 81, 94, 94, 104, 104, 127, 127, 137, 137, 150, 150, 336, 336, 339, 339, 374, 374]}, "(ζ, ζ, 0)": {"ζ = 0": [0, 0, 0, 21, 35, 38, 52, 52, 64, 76, 93, 93, 120, 133, 141, 141, 143, 168, 234, 352, 354, 395, 395, 411], "ζ = 1/8*": [-15, 3, 30, 39, 52, 57, 63, 72, 83, 84, 97, 98, 124, 132, 133, 136, 147, 157, 231, 349, 377, 378, 385, 400], "ζ = 1/4*": [-8, 14, 34, 52, 54, 90, 90, 93, 94, 109, 111, 111, 122, 127, 131, 135, 149, 158, 229, 328, 330, 338, 414, 414], "ζ = 3/8*": [9, 41, 50, 51, 55, 55, 88, 89, 106, 111, 129, 130, 134, 135, 138, 144, 158, 163, 232, 267, 301, 302, 431, 434], "ζ = 1/2": [9, 9, 55, 55, 56, 56, 84, 84, 109, 109, 136, 136, 136, 136, 149, 149, 165, 165, 234, 234, 288, 288, 440, 440]}, "(0, 0, ζ)": {"ζ = 0": [0, 0, 0, 21, 21, 38, 38, 52, 52, 64, 84, 93, 93, 141, 141, 143, 168, 176, 234, 234, 354, 395, 395, 484], "ζ = 1/8*": [7, 7, 15, 23, 23, 37, 37, 54, 54, 64, 82, 92, 92, 140, 140, 144, 168, 176, 234, 234, 354, 395, 395, 484], "ζ = 1/4*": [12, 12, 27, 27, 29, 36, 36, 61, 61, 64, 76, 90, 90, 139, 139, 145, 167, 177, 235, 235, 354, 395, 395, 484], "ζ = 3/8*": [15, 15, 29, 29, 35, 35, 43, 65, 68, 70, 70, 85, 85, 139, 139, 146, 166, 177, 235, 235, 354, 395, 395, 484], "ζ = 1/2": [17, 17, 29, 29, 35, 35, 52, 60, 65, 77, 77, 80, 80, 138, 138, 147, 165, 177, 235, 235, 354, 394, 394, 484]}}, "density_of_states": {"bin_width_cm-1": 25, "percent_of_modes": [3, 10, 13, 14, 12, 17, 7, 0, 0, 2, 1, 2, 3, 5, 2, 4, 3, 2, 0, 0]}, "mean_frequency_cm-1": 156, "mean_frequency_by_element_cm-1": {"Ag": 86, "Bi": 83, "O": 339, "Se": 117}, "debye_temperature_of_the_mean_frequency_K": 299, "widest_gap_cm-1": 52, "branch_groups": [{"branches": 18, "range_cm-1": [0, 177], "kinetic_energy_percent": {"Ag": 33, "Bi": 33, "Se": 33}}, {"branches": 6, "range_cm-1": [229, 484], "kinetic_energy_percent": {"O": 98}}], "zero_point_energy_meV_per_atom": 29.0, "vibrational_free_energy_meV_per_atom": {"50 K": 27, "100 K": 21, "200 K": -5, "298 K": -42, "600 K": -197, "1000 K": -461}, "vibrational_entropy_J_per_K_mol_atoms": {"50 K": 7.9, "100 K": 17.6, "200 K": 31.2, "298 K": 40.2, "600 K": 57.0, "1000 K": 69.6}, "isochoric_heat_capacity_J_per_K_mol_atoms": {"50 K": 10.8, "100 K": 17.0, "200 K": 21.7, "298 K": 23.3, "600 K": 24.5, "1000 K": 24.8}, "isochoric_specific_heat_at_298_K_J_per_g_K": 0.226, "mean_on_site_force_constant_N_per_m": {"Ag": 58, "Bi": 116, "O": 112, "Se": 70}, "rms_displacement_along_one_axis_at_298_K_Å": null, "rms_displacement_along_one_axis_at_0_K_Å": null, "rms_displacement_by_axis_at_298_K_Å": null}, "ground_state": {"method": "r²SCAN", "program": "dft", "energy_above_hull_meV_per_atom": 0, "magnetic_order": "none"}, "notes_on_the_results": {"notes": ["No mode is imaginary at the wavevectors that were calculated. Between them the interpolation dips to 18i cm⁻¹ in a few modes, which is probably its own error. Calculated directly at q = (1/5, 1/5, 0), where it gave 18i, the lowest mode is 20 cm⁻¹.", "The zone's boundary is listed only where a wave doubles the cell. The softest mode there has 100% of its kinetic energy on Ag, and moves the atoms mostly perpendicular to c. Ag moves furthest.", "The displacements are unsettled and may be far off, and the sums at 50 to 200 K are less sure than the rest, since they rest on the longest waves, which the interpolation makes too soft.", "A mode at Γ or on the zone's boundary is too soft, beside the calculation's noise, to be sure of its frequency or that it's real."]}, "run_times": {"this_property": ["r²SCAN single point, 2 runs (8 atoms): 14 s (512 k-points) and 22 s (600 k-points) on 4 vCPUs (AMD EPYC).", "r²SCAN single point, 27 runs: from 18 s (8 atoms, 512 k-points) to 4.3 min (40 atoms, 120 k-points) on 16 vCPUs (AMD EPYC), summing to 28 min.", "r²SCAN DFPT permittivity and Born charges with their ground state (8 atoms, 144 k-points, 486-point k-mesh for the density and further k-points of its own for the field's response): 43 s on 16 vCPUs (AMD EPYC).", "phonopy, phonon spectrum and thermal properties from given force constants (8 atoms): 2 s on 4 vCPUs (Intel Xeon).", "phonopy, phonon density of states from given force constants (8 atoms): 2 s on 4 vCPUs (Intel Xeon).", "phonopy, phonon dispersion from given force constants (8 atoms): 2 s on 4 vCPUs (Intel Xeon).", "Together these used 7.8 vCPU-hours."]}}